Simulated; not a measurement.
{"formula": "HgCd2Se2S", "space_group": "Cmc2_1", "property": "point defect", "of": {"defect": "N on S's site"}, "method": {"name": "HSE06 supercell at one k-point, with the atoms held where r²SCAN+rVV10 left them after a search in PBEsol, and corrected for its size", "program": "VASP 6.6.1, with our DFT code for the band gap and the permittivities, and pydefect 0.10.1 for the correction", "known_error": "Only two deep acceptors' levels were checked, which were 0.06 and 0.13 eV deeper than measured."}, "notes": ["Charges from +1 to −1 were calculated, in a supercell of 48 atoms whose images lie 10.2 Å apart. There, at one mean-value k-point, away from Γ, VASP relaxed eight defect structures with PBEsol, and then, with r²SCAN+rVV10, the best at each charge that the defect held. A relaxation stops, often at its first step in the second functional, once it is predicted to gain under 4 meV more in the first or 8 meV in the second, and that gain is counted. One that runs out of steps may have up to 50 meV left. The size correction (after Kumagai and Oba) uses a static permittivity of 11.9 to 12.7 by axis.", "Only the nearest neighbours are listed, so longer bonds may be left out.", "The remaining notes are on the crystal's structure and ground state.", "Without spin–orbit coupling, a narrow gap in r²SCAN+rVV10 of a compound of Sb, Te, Hg or Tl can be too wide as well as too narrow."], "caution": "Some of these results are doubtful; see the notes after them.", "structure": {"cell": {"a": 12.792, "b": 7.381, "c": 6.971}, "sites": [["Hg", "4a", 0, 0.1589, 0], ["Cd", "8b", 0.162, 0.328, 0.4823], ["Se", "8b", 0.166, 0.3331, 0.8616], ["S", "4a", 0, 0.1644, 0.3664]], "relaxed_in": "r²SCAN+rVV10", "starting_structure": "a calculated one from the Alexandria database"}, "values": {"host_band_gap_eV": 1.2, "stable_charges": [0, -1], "transition_levels": [{"charges": "0/-1", "above_valence_band_eV": null, "below_conduction_band_eV": null}]}, "ground_state": {"method": "r²SCAN+rVV10", "program": "our DFT code", "energy_above_hull_meV_per_atom": 29, "magnetic_order": "none"}, "notes_on_the_results": {"notes": ["VASP then ran HSE06 on three of the defect's structures and on the perfect cell, with the atoms held. Those are the states that were stable in r²SCAN or might become so, and the hybrid hasn't tested any other charge. The valence-band top is the perfect cell's highest level, moved by r²SCAN's step from its k-point to the true top, and the gap of 1.2 eV is HSE06's by our DFT code. These values leave out spin–orbit coupling, which narrows the ground state's gap by 0.07 eV.", "A carrier is widely spread in the hybrid. In so small a cell its exchange with itself and the size correction then make its level too deep, so that isn't settled. In our tests such acceptors came out 0.15 to 0.35 eV deeper than measured.", "As the Fermi level rises through the gap, the defect's charge goes from 0 to −1. (0/−1) isn't settled, and came out 0.21 eV above the valence-band top and 0.99 eV below the conduction-band bottom. No positive state was found to be stable in the gap (though the crossing (+1/0) lies only 0.09 eV inside the valence band).", "Counting from the valence-band top, the study from r²SCAN+rVV10's energies, in the same gap, has (0/−1) at 0.08 eV.", "At a charge of −1, it has 2 Hg at 2.18 Å and 2 Cd at 2.18 Å, where S had 2 Cd at 2.53 Å and 2 Hg at 2.56 Å. At a charge of 0, with one unpaired electron, it has 2 Hg at 2.17 to 2.20 Å and 2 Cd at 2.19 Å, where S had 2 Cd at 2.53 Å and 2 Hg at 2.56 Å.", "At a charge of 0 a carrier has a wide orbital, which in so small a cell gains up to 0.10 eV too much by exchange with itself, so it may be bound that much less."]}, "run_times": {"this_property": ["Our DFT code, r²SCAN single point, 2 runs (12 atoms): 11 s (36 k-points) and 65 s (120 k-points) on 4 vCPUs.", "Our DFT code, r²SCAN single point with band energies (12 atoms, 72 k-points, bands at 84 k-points): 24 s on 16 vCPUs (AMD EPYC).", "Our DFT code, r²SCAN single point with band energies, 2 runs (12 atoms, bands at 4 k-points): 29 s (64 k-points) and 42 s (72 k-points) on 4 vCPUs.", "Our DFT code, HSE06 single point (12 atoms, 60 k-points): 2.4 min on 16 vCPUs (AMD EPYC).", "Our DFT code, r²SCAN DFPT Γ-point phonons, permittivity and Born charges with their ground state (12 atoms, 120 k-points, further k-points of its own for the field's response): 3.2 min on 16 vCPUs (AMD EPYC).", "pydefect, finite-size charge corrections, 10 runs: 2 s each on 4 vCPUs, summing to 20 s.", "Its runs, timed or not, include those on the perfect crystal, and the semilocal search for the defect's structures."]}}